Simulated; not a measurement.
{"formula": "Si3N4", "space_group": "P6_3/m", "property": "a dopant's or impurity's charge states, levels and formation energy", "of": {"defect": "Pb on Si's site"}, "series": ["Guests on Si's site in Si3N4 (P6_3/m)", "Pb on Si's site in different crystals"], "results": {"r²SCAN": {"method": {"name": "r²SCAN supercell at one k-point, searched from several starting structures in PBEsol, corrected for its size, and set against HSE06's band edges, with the energies of the states that are stable or nearly so from a larger supercell of 168 atoms", "program": "VASP 6.6.1 for the supercells and the alignment of the band edges, and our DFT code for the host's permittivities, gap in HSE06 and competing phases, with our own scripts for the search, the relaxations and the size correction", "known_error": "As it's run here, against 16 measured levels of s and p elements on a site (12 in Si or Ge), this method was 0.09 eV off on average, or 7% of the gap (34% at worst), where guessing mid-gap is 31% off. That passed our mark. It gave no value for 2 more. The tests of the method as it's run here weren't blind: the calculation, and our rules for which values count, were refined after results on those cases had been seen, though nothing was fitted to them. Formation energies were checked only for 8 interstitial 3d metals in Si, and were 0.43 eV (16%) from measured ones on average, and mostly too low.", "formation_energies": "They are VASP's, all lowered by 0.05 eV, which is our DFT code's difference from it on single points at a charge of 0, each with its own elements. That is because VASP's PAW files here are lighter."}, "values": {"host_band_gap_in_HSE06_eV": 5.77, "stable_charges": [0, -2], "transition_levels": [{"charges": "0/-2", "above_valence_band_eV": 3.16, "below_conduction_band_eV": 2.61}], "formation_energy_with_fermi_level_at_valence_band_top_eV": {"0": 5.57, "-1": 9.56, "-2": 11.9, "-3": 18.11, "-4": 23.7}, "formation_energy_with_fermi_level_in_mid_gap_eV": 5.57, "growth_for_these_energies": {"favours_the_defect": "most", "chemical_potentials_from_elements_at_0_K_eV": {"Pb": 0.0, "Si": -1.6}, "in_equilibrium_with": ["N₂ gas at 1000 K and 1 bar", "elemental Pb"]}, "further_charges_may_be_stable": true}, "bader_charges": {"method": "Bader's partition of r²SCAN's density in our DFT code, on VASP's structures and spins, in units of e. They are usually much smaller than formal charges.", "by_the_cell's_charge": {"0": {"guest": 1.85, "atom_that_it_replaces": 3.22, "nearest_neighbours": [{"element": "N", "count": 4, "mean_charge": -2.09, "in_the_perfect_crystal": -2.41}]}, "−2": {"guest": 1.11, "atom_that_it_replaces": 3.22, "nearest_neighbours": [{"element": "N", "count": 4, "mean_charge": -2.27, "in_the_perfect_crystal": -2.41}]}}}, "second_code": {"method": "Our DFT code repeated the stable states in r²SCAN as single points on VASP's structures and spins, with its own PAW files and its own energies of the elements. It then searched each for a lower electronic state, with the spin free and the atoms held. The structures, the band edges, any change in a larger supercell and any hydrogen-like estimate are taken from the first calculation, so those aren't checked. For a localised carrier only the closed shell at its structure was repeated, since its energy is taken from that.", "levels_above_valence_band": {"(0/−2)": {"VASP_eV": 3.16, "dft_eV": 3.15, "difference_as_percent_of_the_gap": -0.1}}, "formation_energy_from_the_elements_in_mid_gap": {"VASP_eV": 7.22, "dft_eV": 7.17, "difference_as_percent": -0.7}, "search_by_charge": {"0": "It found no state more than 0.05 eV lower.", "−2": "It found no state more than 0.05 eV lower."}}, "g0w0": {"method": "Our DFT code ran G₀W₀ from r²SCAN, without spin–orbit coupling, on the host's own cell, with a k-mesh of 5×2×2, and on the defect's closed shells, with the supercell's 84 sites and one k-point. A closed shell's quasiparticle gives the level with the atoms held, and our own code corrects that for the cell's size, taking its charge as a point. VASP's energy of the relaxation that follows is added where an electron leaves, and subtracted where one arrives. A level that takes several electrons at once is the mean of its steps. These levels weren't converged in the cell's size or checked against measurements, and a d or f level can depend strongly on the functional from which G₀W₀ starts.", "host's_gap_eV": 6.63, "levels": {"(0/−2)": {"r²SCAN's_level_as_percent_of_HSE06's_gap": 55, "G₀W₀'s_level_above_its_valence_band_eV": 3.37, "as_percent_of_its_gap": 51, "steps": [{"from_charge": 0, "to_charge": -1, "G₀W₀'s_level_with_the_atoms_held_eV": 5.27, "r²SCAN's_relaxation_energy_eV": 1.03, "change_in_a_larger_supercell_eV": 0.07}, {"from_charge": -2, "to_charge": -1, "G₀W₀'s_level_with_the_atoms_held_eV": 1.81, "r²SCAN's_relaxation_energy_eV": 0.61, "change_in_a_larger_supercell_eV": 0.01}]}}}}, "HSE06": {"method": {"name": "HSE06 supercell at one k-point, with the atoms relaxed from where r²SCAN left them after a search in PBEsol, and corrected for its size, with r²SCAN's changes of energy in a larger supercell of 168 atoms", "program": "Our DFT code, after the semilocal runs in VASP 6.6.1, with our own scripts for the search, the relaxations and the size correction", "known_error": "As it's run here, against 18 measured levels of s and p elements on a site (13 in Si or Ge), this method was 0.08 eV off on average, or 9% of the gap (36% at worst), and mostly too high, where guessing mid-gap is 32% off. That passed our mark. The tests of the method as it's run here weren't blind: the calculation, and our rules for which values count, were refined after results on those cases had been seen, though nothing was fitted to them."}, "values": {"host_band_gap_eV": 5.77, "stable_charges": [0, -2], "further_charges_may_be_stable": true, "transition_levels": [{"charges": "0/-2", "above_valence_band_eV": 3.23, "below_conduction_band_eV": 2.54}]}}, "DD-RSH-CAM": {"method": {"name": "DD-RSH-CAM supercell at one k-point, with the atoms relaxed from where r²SCAN left them after a search in PBEsol, and corrected for its size, with r²SCAN's changes of energy in a larger supercell of 168 atoms", "program": "Our DFT code, after the semilocal runs in VASP 6.6.1, with our own scripts for the search, the relaxations and the size correction", "known_error": "As it's run here, against 16 measured levels of s and p elements on a site (13 in Si or Ge), this method was 0.10 eV off on average, or 10% of the gap (42% at worst), and mostly too high, where guessing mid-gap is 31% off. That passed our mark. It gave no value for 2 more. The tests of the method as it's run here weren't blind: the calculation, and our rules for which values count, were refined after results on those cases had been seen, though nothing was fitted to them."}, "values": {"host_band_gap_eV": 6.87, "stable_charges": null, "transition_levels": [{"charges": "+1/0", "above_valence_band_eV": null, "below_conduction_band_eV": null}, {"charges": "0/-2", "above_valence_band_eV": 4.04, "below_conduction_band_eV": 2.83}, {"charges": "-2/-4", "above_valence_band_eV": 6.53, "below_conduction_band_eV": 0.34}]}}}, "agreement": "The functionals r²SCAN and HSE06 agree that this defect can turn negative (an acceptor level), and that it is stable at a charge of 0 and −2. A level counts here however deep it is, and needn't dope the crystal. Further charges may be stable in each. The defect has no settled list of charges in DD-RSH-CAM. The one level that can be compared is (0/−2): r²SCAN, HSE06 and DD-RSH-CAM put it 55%, 56% and 59% of the way up their gaps, and differ by 4% of the gap. Levels that aren't settled in DD-RSH-CAM are left out of this comparison, and may differ more. These results aren't independent: the hybrids start from r²SCAN's structures and spins, or from each other's, and try no other charge, and r²SCAN takes HSE06's band edges.", "formation_energy_from_the_elements_in_mid_gap": {"about": "The guest comes from its element at 0 K, and any atom that it replaces returns to its own, so no compound limits their chemical potentials. The Fermi level is in the middle of HSE06's gap, and each method has its own lowest charge there. The elements have r²SCAN's structures and magnetic orders in each method, but for weak moments and moves worth under 0.05 eV, and any change that r²SCAN found in a larger supercell is added in each. Unless it's noted otherwise, the r²SCAN and rev-vdW-DF2 values are VASP's, shifted by our DFT code's difference from it on single points in r²SCAN. The HSE06 value comes from the same code and supercells as its levels, with no dispersion forces. The rev-vdW-DF2 value comes from single points in VASP on r²SCAN's structures and spins, at each charge within 0.5 eV of the lowest in r²SCAN. HSE06's and rev-vdW-DF2's formation energies haven't been checked against measurements.", "r²SCAN": {"program": "VASP, shifted towards our DFT code", "charge": 0, "energy_eV": 7.17}, "HSE06": {"program": "our DFT code", "charge": 0, "energy_eV": 7.17, "by_charge_with_fermi_level_at_valence_band_top_eV": {"0": 7.17, "−2": 13.63}}, "rev-vdW-DF2": {"program": "VASP, shifted towards our DFT code", "charge": 0, "energy_eV": 7.27}, "agreement": {"on_the_sign": "they agree", "spread_eV": 0.1, "spread_as_percent_of_the_mean_size": 1}}, "explaining_quantities": {"about": "These are for the first supercell, and the charges that came out stable, except those whose energy is only an estimate. Each functional relaxes from the last one's structure, and stops once it's predicted to gain under 8 meV more (16 in r²SCAN, after its first step), so distances may be a few hundredths of an Å off its own minimum, or still the last one's. One k-point can split bonds that should be equal, by as much as 6% for a soft centre in a narrow gap, and so a splitting of that size doesn't show a real distortion. A guest's move off its site may be false too. Orbitals are Kohn–Sham ones at the supercell's one k-point, which misses the band edges, and count from that functional's own valence-band top with no correction for the cell's charge, so they aren't transition levels. The nearest atoms needn't all be bonded.", "host_band_edges_on_r²SCAN's_structure_with_the_mean_potentials_aligned": {"r²SCAN": {"valence_band_top_eV": 0.0, "conduction_band_bottom_eV": 4.98}, "HSE06": {"valence_band_top_eV": -0.69, "conduction_band_bottom_eV": 5.08}}, "host_static_permittivity_in_r²SCAN_principal_values": [7.8, 7.8, 7.8], "r²SCAN": {"moments_and_shares": "within VASP's atomic spheres", "nearest_atoms_of_the_replaced_atom_Å": {"N": [1.73, 1.73, 1.74, 1.74]}, "by_charge": {"+1": {"is_settled": false, "nearest_atoms_Å": {"N": [2.02, 2.02, 2.04, 2.11]}, "guest_off_its_site_Å": 0.14, "largest_move_of_a_host_atom_Å": 0.36, "percent_of_the_trapped_carrier_on_the_guest": 1}, "0": {"nearest_atoms_Å": {"N": [2.03, 2.03, 2.04, 2.06]}, "guest_off_its_site_Å": 0.11, "largest_move_of_a_host_atom_Å": 0.33, "the_cell's_moment_μB": 0, "highest_filled_orbital": {"eV": -0.25, "percent_on_the_guest": 0}, "lowest_empty_orbital": {"eV": 3.51, "percent_on_the_guest": 36}}, "-2": {"nearest_atoms_Å": {"N": [2.23, 2.28, 2.28, 2.57]}, "guest_off_its_site_Å": 1.93, "largest_move_of_a_host_atom_Å": 0.33, "the_cell's_moment_μB": 0, "highest_filled_orbital": {"eV": 0.92, "percent_on_the_guest": 0}, "lowest_empty_orbital": {"eV": 5.01, "percent_on_the_guest": 48}}}}, "HSE06": {"moments_and_shares": "Hirshfeld's and Voronoi's, in our DFT code", "nearest_atoms_of_the_replaced_atom_Å": {"N": [1.73, 1.73, 1.74, 1.74]}, "by_charge": {"0": {"nearest_atoms_Å": {"N": [2.03, 2.03, 2.03, 2.05]}, "guest_off_its_site_Å": 0.11, "largest_move_of_a_host_atom_Å": 0.34, "the_cell's_moment_μB": 0, "highest_filled_orbital": {"eV": -0.29, "percent_on_the_guest": 0}, "lowest_empty_orbital": {"eV": 4.57, "percent_on_the_guest": 30}}, "-2": {"nearest_atoms_Å": {"N": [2.22, 2.28, 2.28, 2.59]}, "guest_off_its_site_Å": 1.94, "largest_move_of_a_host_atom_Å": 0.33, "the_cell's_moment_μB": 0, "highest_filled_orbital": {"eV": 0.91, "percent_on_the_guest": 26}, "lowest_empty_orbital": {"eV": 5.8, "percent_on_the_guest": 30}}}}, "DD-RSH-CAM": {"moments_and_shares": "Hirshfeld's and Voronoi's, in our DFT code", "nearest_atoms_of_the_replaced_atom_Å": {"N": [1.73, 1.74, 1.74, 1.74]}, "by_charge": {"+1": {"is_settled": false, "nearest_atoms_Å": {"N": [2.01, 2.01, 2.03, 2.12]}, "guest_off_its_site_Å": 0.15, "largest_move_of_a_host_atom_Å": 0.35, "the_cell's_moment_μB": 1, "moment_on_the_guest_μB": 0.01, "highest_filled_orbital": {"eV": -0.38, "percent_on_the_guest": 0}, "lowest_empty_orbital": {"eV": 2.34, "percent_on_the_guest": 1}}, "0": {"is_settled": false, "nearest_atoms_Å": {"N": [2.03, 2.03, 2.03, 2.05]}, "guest_off_its_site_Å": 0.1, "largest_move_of_a_host_atom_Å": 0.33, "the_cell's_moment_μB": 0, "highest_filled_orbital": {"eV": -0.3, "percent_on_the_guest": 0}, "lowest_empty_orbital": {"eV": 5.78, "percent_on_the_guest": 30}}, "-2": {"is_settled": false, "nearest_atoms_Å": {"N": [2.21, 2.27, 2.27, 2.58]}, "guest_off_its_site_Å": 1.91, "largest_move_of_a_host_atom_Å": 0.33, "the_cell's_moment_μB": 0, "highest_filled_orbital": {"eV": 1.16, "percent_on_the_guest": 31}, "lowest_empty_orbital": {"eV": 6.93, "percent_on_the_guest": 28}}, "-4": {"is_settled": false, "nearest_atoms_Å": {"N": [2.2, 2.28, 2.29, 2.58]}, "guest_off_its_site_Å": 1.87, "largest_move_of_a_host_atom_Å": 0.34, "the_cell's_moment_μB": 0, "highest_filled_orbital": {"eV": 2.81, "percent_on_the_guest": 0}, "lowest_empty_orbital": {"eV": 6.58, "percent_on_the_guest": 31}}}}}, "structure": {"host": {"relaxed_in": "r²SCAN", "relaxed_by": "our DFT code", "cell": {"a": 7.606, "c": 2.906}, "sites": [["Si", "6h", 0.1754, 0.406, 0.25], ["N", "2c", "1/3", "2/3", 0.25], ["N", "6h", 0.3303, 0.2991, 0.25]], "starting_structure": "a measured one from the Crystallography Open Database"}, "defect_in_r²SCAN": {"supercell_vectors_Å": [[3.803, -6.587, 5.812], [-7.606, 0.0, 5.812], [-3.803, -6.587, -5.812]], "the_16_nearest_atoms_from_the_guest_by_charge_Å": {"+1, not settled": [["N", -0.86, -0.54, 1.74], ["N", -0.86, -0.52, -1.75], ["N", 1.93, -0.66, 0.0], ["N", 0.35, 2.08, -0.01], ["Si", 0.11, 0.06, -2.99], ["Si", 0.11, 0.04, 2.99], ["N", -2.44, 1.78, 0.0], ["Si", -2.23, -1.51, 1.51], ["Si", -2.23, -1.5, -1.52], ["N", -2.09, -2.37, -0.01], ["Si", -1.16, 2.96, 0.0], ["Si", 2.62, -1.09, 1.48], ["Si", 2.61, -1.1, -1.49], ["Si", 2.03, 2.6, -0.01], ["N", 0.3, 1.77, 2.81], ["N", 0.32, 1.79, -2.79]], "0": [["N", -0.83, -0.66, 1.73], ["N", -0.83, -0.65, -1.73], ["N", 0.35, 2.01, 0.01], ["N", 1.9, -0.79, 0.0], ["N", -2.42, 1.68, 0.0], ["Si", 0.11, -0.04, -2.99], ["Si", 0.11, -0.06, 2.99], ["Si", -1.11, 2.85, 0.0], ["Si", -2.21, -1.61, 1.51], ["Si", -2.21, -1.61, -1.52], ["Si", 1.97, 2.46, -0.01], ["Si", 2.6, -1.2, 1.47], ["Si", 2.59, -1.2, -1.48], ["N", -2.1, -2.49, -0.01], ["N", 0.29, 1.65, 2.89], ["N", 0.32, 1.67, -2.87]], "-2": [["N", 1.79, 1.33, 0.01], ["N", -1.02, 1.28, 1.59], ["N", -1.04, 1.3, -1.56], ["N", -2.51, -0.55, 0.01], ["Si", -2.44, 0.42, 1.51], ["Si", -2.45, 0.41, -1.5], ["Si", 2.44, 0.84, -1.44], ["Si", 2.44, 0.83, 1.46], ["N", 2.53, -0.93, -1.44], ["N", 2.54, -0.94, 1.47], ["Si", -2.17, -2.27, 0.0], ["N", 1.15, -2.95, 0.01], ["Si", 2.56, -1.9, 0.02], ["N", -1.28, -2.69, -1.44], ["N", -1.28, -2.7, 1.45], ["Si", -0.14, 1.91, -2.82]]}}}, "notes": {"on all the methods": ["Charges from +2 to −4 were calculated, in a supercell of 84 atoms whose images lie 9.6 Å apart. There, at one mean-value k-point, away from Γ, VASP relaxed 82 defect structures with PBEsol, and then, with r²SCAN, the best at each charge that the defect held. A relaxation stops, often at its first step in the second functional, once it is predicted to gain under 4 meV more in the first or 8 meV in the second (16 after its first step), and that gain is counted. One that runs out of steps may have up to 50 meV left. The size correction (after Kumagai and Oba) uses a static permittivity of 7.7 to 7.8 by axis. Of the structures in PBEsol, 40 began from random distortions, at charges of 0, −2, −3 and −4. Where PBEsol left other forms near the best there, the lowest few were relaxed in r²SCAN too. Last, five in PBEsol began from the best structure of a nearby charge. That stage found no clearly lower state that is counted. Since the first supercell's size can decide between close structures, one more of them, at a charge of −4, was relaxed in r²SCAN in a larger one too. No clearly lower state came of that.", "An electron that might trap itself beside it wasn't sought.", "Only the nearest neighbours are listed, so longer bonds may be left out.", "Every value leaves out spin–orbit coupling, which in r²SCAN hardly changes the host's gap.", "The host was relaxed with its symmetry kept. On a coarser k-mesh that both codes took, VASP's gap with the supercell's PAW files differs from our DFT code's in HSE06 by −0.003 eV (−0.1%), and in DD-RSH-CAM by +0.005 eV (+0.1%).", "DD-RSH-CAM's share of exact exchange comes from the electronic permittivity in r²SCAN, and wasn't made self-consistent. Fitted to the screening in the random-phase approximation on r²SCAN's bands, its inverse range is 1.46 Å⁻¹.", "The search can still miss a lower structure. In 91 settled defects of a random sample, twelve further random starting structures at each charge that they held lowered the least energy at some Fermi level by over 0.1 eV in 11, in r²SCAN's first supercell. The median of those falls was 0.4 eV (17% of the gap), and the largest 1.9 eV. Counting unstable charges too, 27 of 424 states fell by over 0.1 eV. This record's values include no such further random structures.", "To scale any error here, 0.1 eV is 1.7% of this crystal's gap in HSE06. The tests and other runs of ours that the methods' notes cite mostly used earlier builds of the programs."], "on r²SCAN": ["Aligned by the mean electrostatic potential, HSE06's valence-band top lies 0.69 eV below r²SCAN's, and its conduction-band bottom 0.10 eV above r²SCAN's, whose gap is 4.98 eV with the supercell's settings. Unless it is said below, a deep level stays put while those edges move, so its depth changes by that edge's shift.", "With r²SCAN, VASP also relaxed the states that are stable or nearly so in a larger supercell, of 168 atoms whose images lie 13.2 Å apart, and corrected them likewise. That changed their energies by −0.04 eV at +1 with the hole trapped, −0.05 eV at 0, +0.02 eV at −1, +0.02 eV at −2 and +0.21 eV at −4. The results include those changes, while the structures and the relaxation that follows a capture are the first cell's. Any other charge takes the change of the nearest one that was repeated without a trapped carrier. Counting from the valence-band top, the first cell alone gave (+1/0) at 0.26 eV; (0/−2) at 3.12 eV. Not all of that is settled.", "The level (0/−2) takes more than one electron at once (negative U), and there the charge −1 lies 0.82 eV higher.", "At a charge of 0, it has 4 N at 2.03 to 2.06 Å, where Si had 4 N at 1.73 Å. At a charge of −2, it has 4 N at 2.23 to 2.57 Å, where Si had 4 N at 1.73 Å (of which 1 N is now 3.74 Å away), and lies 1.9 Å off the site. At a charge of +1 the defect has the localised hole. 56% of its orbital is on one N, with 24% in all on two more N nearby. The first N's 2 bonds to Si, of 1.69 Å, lengthen by 0.07 Å, and its bond to Pb, of 2.04 Å, lengthens by 0.07 Å.", "The following capture's numbers are only for information, and aren't settled, since the energy of one of its two charges isn't. At a charge of +1 the defect can capture an electron from the conduction-band bottom, which frees 5.52 eV. The atoms then move, by 1.7 amu^½ Å in mass-weighted distance, and give 0.68 eV to phonons, so the emission peaks at 4.84 eV. Of that relaxation, 0.22 eV is the correction for the cell's size, mostly for the ions' polarisation beyond it. The motion and its forces are only those within the cell. By the forces that set off that motion, the phonons' mean energy is 84 meV, and so the Huang–Rhys factor is 8.1. That makes the band 0.56 eV wide at half its height in the cold, and 0.58 eV at 300 K. The two states' parabolas cross 8.6 eV up, which is the classical barrier to capture without light. Any error in HSE06's gap passes into these energies.", "Spin–orbit coupling is left out, and could move a level in the 6p shell of Pb by half an eV or more, though hardly one in its 6s shell.", "A hole traps itself beside it by 0.24 eV, and in the perfect crystal by 0.16 eV, so the defect hardly binds it, and the energy and levels at a charge of +1 aren't counted.", "These numbers aren't settled, and are only for information. With the Fermi level at the valence-band top, the formation energy came out at 7.55 eV at a charge of +2 and 5.33 eV at +1. A localised carrier's energy is from an orbital of the distorted cell without it, and moves with its band edge from r²SCAN to HSE06. Counted from the valence-band top, the runs put the level (+1/0) at 0.24 eV.", "N₂ is taken as no richer than at 1000 K and 1 bar, and all else is at 0 K.", "The supercell's shape and volume were held, and the strain around this Pb reaches its images, so the formation energies may be too high or too low.", "The size correction reaches 2.1 eV in the first supercell, so the energy at a charge of −3 and −4 is less sure. HSE06 often makes so wide a gap too narrow, by a few tenths of an eV or, in the widest, by over 2 eV, so levels may lie further from one edge or both than is given, and one just inside the true gap may be missed. The edges' error also passes into the formation energies of charged states, and of those with a shallow or localised carrier.", "The search was cut short on the side of more negative charges, so one that isn't counted may be stable near the conduction band.", "The chemical potentials rest on energies at 0 K in r²SCAN, by our DFT code, of the elements, the host and any competing phases, each relaxed within its symmetry and searched for lower magnetic states in small cells. Those phases were picked from lists of known and predicted crystals by earlier calculations and learned potentials' estimates, so one may have been missed. Unmeasured cells that seem to be only the host with a little of the guest weren't counted."], "on HSE06": ["Our DFT code then relaxed the perfect cell and eight of the defect's structures in HSE06, on the same lattice. The perfect cell's atoms hardly moved. The valence-band top and the gap of 5.77 eV are HSE06's by our DFT code for the crystal's own cell, whose atoms were relaxed likewise, but on a k-mesh and with its symmetry kept. That hardly changed the gap.", "The study in r²SCAN has these doubts. A hole traps itself beside it by 0.24 eV, and in the perfect crystal by 0.16 eV, so the defect hardly binds it, and the energy and levels at a charge of +1 aren't counted. The hybrid started only from its structures, so a level beside a charge of +1 isn't settled here either.", "At each structure's end our DFT code searched for a lower electronic state, with the net spin free. The atoms were held in that search, so it can miss a state that is lower only once they have moved. For the states that count it found none more than 0.03 eV lower.", "With r²SCAN, VASP also relaxed the states that are stable or nearly so in a larger supercell, of 168 atoms whose images lie 13.2 Å apart, and corrected them likewise. That changed their energies by −0.04 eV at +1, −0.05 eV at 0, +0.02 eV at −1, +0.02 eV at −2 and +0.21 eV at −4. HSE06 wasn't run in that cell, and its energies at those charges are given the same changes. Any other charge takes the change of the nearest one that was repeated without a trapped carrier. Where its own hole is spread and not trapped, that state takes the change of the one without it.", "As the Fermi level rises through the gap, the defect's charge goes from 0 to −2. (0/−2) lies 3.23 eV above the valence-band top and 2.54 eV below the conduction-band bottom. It takes more than one electron at once (negative U), and there the charge −1 lies 1.06 eV higher. No positive state was found to be stable in the gap (though the crossing (+1/0) lies only 0.11 eV inside the valence band).", "Counting from the valence-band top, the study from r²SCAN's energies, in the same gap, has (+1/0) at 0.24 eV; (0/−2) at 3.16 eV. That study's energy at a charge of +1 isn't plain r²SCAN's, whose self-interaction tends to spread a carrier. The trapped hole's energy is taken from its orbital, as calculated in the same structure without that carrier. Not all of that study's levels are settled.", "At a charge of 0, it has 4 N at 2.04 Å, where Si had 4 N at 1.73 Å. At a charge of −2, it has 4 N at 2.22 to 2.59 Å, where Si had 4 N at 1.73 Å (of which 1 N is now 3.75 Å away), and lies 1.9 Å off the site.", "The defect's own relaxation in HSE06 gained 0.04 eV at +2, 0.01 eV at +1, 0.01 eV at 0, 0.01 eV at −1, 0.01 eV at −2, 0.01 eV at −3 and 0.01 eV at −4.", "Spin–orbit coupling is left out, and could move a level in the 6p shell of Pb by half an eV or more, though hardly one in its 6s shell.", "HSE06 often makes so wide a gap too narrow, by a few tenths of an eV or, in the widest, by over 2 eV, so levels may lie further from one edge or both than is given, and one just inside the true gap may be missed.", "The search was cut short on the side of more negative charges, so one that isn't counted may be stable near the conduction band."], "on DD-RSH-CAM": ["Our DFT code then relaxed the perfect cell and eight of the defect's structures in DD-RSH-CAM, on the same lattice. The perfect cell's atoms moved by up to 0.01 Å, which gained 0.00 eV, and the defect's structures were given the same moves beforehand. The valence-band top and the gap of 6.87 eV are DD-RSH-CAM's by our DFT code for the crystal's own cell, whose atoms were relaxed likewise, but on a k-mesh and with its symmetry kept. That hardly changed the gap. DD-RSH-CAM's share of exact exchange falls from 100% at short range to 25% at long range, which is the inverse of the crystal's electronic permittivity, and is half way between at 0.3 Å.", "The study in r²SCAN has these doubts. A hole traps itself beside it by 0.24 eV, and in the perfect crystal by 0.16 eV, so the defect hardly binds it, and the energy and levels at a charge of +1 aren't counted. The hybrid started only from its structures, so a level beside a charge of +1 isn't settled here either.", "At each structure's end our DFT code searched for a lower electronic state, with the net spin free. The atoms were held in that search, so it can miss a state that is lower only once they have moved. For the states that count it found none more than 0.03 eV lower.", "With r²SCAN, VASP also relaxed the states that are stable or nearly so in a larger supercell, of 168 atoms whose images lie 13.2 Å apart, and corrected them likewise. That changed their energies by −0.04 eV at +1, −0.05 eV at 0, +0.02 eV at −1, +0.02 eV at −2 and +0.21 eV at −4. DD-RSH-CAM wasn't run in that cell, and its energies at those charges are given the same changes. Any other charge takes the change of the nearest one that was repeated without a trapped carrier. Where its own hole is spread and not trapped, that state takes the change of the one without it.", "As the Fermi level rises through the gap, the defect's charge seems to go from +1 to 0, then −2, then −4. (+1/0) isn't settled, and came out 0.55 eV above the valence-band top and 6.32 eV below the conduction-band bottom. (0/−2) lies 4.04 eV above the valence-band top and 2.83 eV below the conduction-band bottom. It takes more than one electron at once (negative U), and there the charge −1 lies 1.09 eV higher. (−2/−4) lies 6.53 eV above the valence-band top and 0.34 eV below the conduction-band bottom. It takes more than one electron at once (negative U), and there the charge −3 lies 0.38 eV higher.", "Counting from the valence-band top, the study from r²SCAN's energies, in HSE06's gap of 5.8 eV, has (+1/0) at 0.24 eV; (0/−2) at 3.16 eV. That puts (+1/0) 5.52 eV and (0/−2) 2.60 eV below HSE06's conduction-band bottom. That study's energy at a charge of +1 isn't plain r²SCAN's, whose self-interaction tends to spread a carrier. The trapped hole's energy is taken from its orbital, as calculated in the same structure without that carrier. Not all of that study's levels are settled.", "At a charge of 0, it has 4 N at 2.03 Å, where Si had 4 N at 1.73 Å. At a charge of +1, with one unpaired electron and 67% of the atoms' spin on one N, it has 4 N at 2.01 to 2.12 Å, where Si had 4 N at 1.73 Å. At a charge of −2, it has 4 N at 2.21 to 2.58 Å, where Si had 4 N at 1.73 Å (of which 1 N is now 3.75 Å away), and lies 1.9 Å off the site. At a charge of −4, it has 4 N at 2.20 to 2.58 Å, where Si had 4 N at 1.73 Å (of which 1 N is now 3.64 Å away), and lies 1.9 Å off the site.", "The defect's own relaxation in DD-RSH-CAM gained 0.10 eV at +2, 0.03 eV at +1, 0.01 eV at 0, 0.03 eV at −1, 0.02 eV at −2, 0.02 eV at −3 and 0.03 eV at −4.", "The following capture's numbers are only for information, and aren't settled, since one of its two states isn't counted as stable. At a charge of −4 the defect can capture a hole from the valence-band top, which frees 6.15 eV. The atoms then move, by 5.3 amu^½ Å in mass-weighted distance, and give 1.94 eV to phonons, so the emission peaks at 4.22 eV. By the forces that set off that motion, the phonons' mean energy is 76 meV, and so the Huang–Rhys factor is 25. That makes the band 0.90 eV wide at half its height in the cold, and 0.95 eV at 300 K. The two states' parabolas cross 2.3 eV up, which is the classical barrier to capture without light. Any error in DD-RSH-CAM's gap passes into these energies. This capture is at the level (−3/−4), 6.15 eV above the valence-band top and 0.72 eV below the conduction-band bottom. That isn't among the levels above, since the state at a charge of −3 misses being stable by 0.38 eV where it comes nearest. In that state, with one unpaired electron and 44% of the atoms' spin on one Pb, it has 4 N at 2.26 to 2.58 Å, where Si had 4 N at 1.73 Å (of which 1 N is now 3.96 Å away), and lies 2.1 Å off the site.", "Spin–orbit coupling is left out, and could move a level in the 6p shell of Pb by half an eV or more, though hardly one in its 6s shell. The search stops at a charge of −4, though the defect may have room for more electrons. So a level may be missing where the Fermi level is high.", "In the study in r²SCAN, the last electron at a charge of −4 is bound hardly more deeply, if at all, than one that traps itself in the perfect crystal, which gains perhaps 0.28 eV with its self-interaction avoided. So it may belong or pass to the host, and that charge may not be stable.", "The search can miss holes that are trapped on separate anions, and the hybrid was given a further start for them only where its notes say so, on one choice of atoms. So a state with several holes may lie lower than any here, by some tenths of an eV or more, which would move or add levels on the valence band's side."]}, "run_times": ["HSE06 single point, with a search for lower states, in our DFT code (84 atoms): 217 s on 8 vCPUs (AMD EPYC).", "HSE06 relaxation, with a search for lower states, in our DFT code (84 atoms): 79 s on 8 vCPUs (AMD EPYC).", "HSE06 band edges of the host in our DFT code (14 atoms): 9 s on 16 vCPUs (AMD EPYC).", "HSE06 relaxation of the host's own cell in our DFT code (14 atoms): 15 s on 8 vCPUs (AMD EPYC).", "HSE06 band edges of the host in our DFT code (14 atoms): 36 s on 8 vCPUs (Intel Xeon).", "HSE06 relaxation, with a search for lower states, in our DFT code, 8 runs (84 atoms): 14 to 25 s each on one H200.", "DD-RSH-CAM single point, with a search for lower states, in our DFT code (84 atoms): 264 s on 8 vCPUs (AMD EPYC).", "DD-RSH-CAM relaxation, with a search for lower states, in our DFT code (84 atoms): 142 s on 8 vCPUs (AMD EPYC).", "DD-RSH-CAM band edges of the host in our DFT code (14 atoms): 12 s on 16 vCPUs (AMD EPYC).", "DD-RSH-CAM relaxation of the host's own cell in our DFT code (14 atoms): 55 s on 8 vCPUs (Intel Xeon).", "DD-RSH-CAM band edges of the host in our DFT code (14 atoms): 49 s on 8 vCPUs (Intel Xeon).", "DD-RSH-CAM relaxation, with a search for lower states, in our DFT code, 8 runs (84 atoms): 24 to 39 s each on one H200.", "DD-RSH-CAM single point, with a search for lower states, in our DFT code (84 atoms): 29 s on one H200.", "HSE06 single point of a reference in our DFT code, 2 runs (1 to 2 atoms): 13 to 34 s each on 8 vCPUs (AMD EPYC).", "r²SCAN single point, with a search for lower states, in our DFT code, 4 runs (84 atoms): 31 to 79 s each on 8 vCPUs (AMD EPYC, Intel Xeon).", "r²SCAN single point of a reference in our DFT code, 2 runs (1 to 2 atoms): 3 s each on 8 vCPUs (AMD EPYC).", "G₀W₀ of the host in our DFT code (14 atoms): 8 s on 16 vCPUs (AMD EPYC).", "G₀W₀ of a doped supercell in our DFT code, 2 runs (84 atoms): 55 to 76 s each on 16 vCPUs (Intel Xeon)."]}